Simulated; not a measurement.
{"fragment": "SiBrCH3", "formula": "SiCH3Br", "face": "tetragonal MoSi₂(110)", "about": "Part of a network of reactions for the thermal atomic layer deposition of MoSi2 on itself. The slab was cut from the crystal at rev-vdW-DF2's lattice (a = 3.215, c = 7.867 Å), and is 6.8 Å thick, with its lowest 50% of atoms held and Mo and Si outermost. In rev-vdW-DF2 its surface energy is 8% above that of the lowest face that was tried, (112), at chemical potentials midway between those of the film's equilibria with its two neighbouring solids. In rev-vdW-DF2's tests of this slab with Cl, CO and an adatom, a finer k-mesh than the energies' moved an energy of adsorption by up to 0.005 eV (0.2%), a wider cell (where the site was the same) by 0.007 eV (0.3%), and more held layers by 0.04 eV (2.1%), where the percentages are of those energies' mean size. The film is taken to be this form of the crystal, though it may grow in another, or be amorphous.", "method": "Plane-wave PAW DFT. rev-vdW-DF2 made the structures and vibrations, from starts that learned potentials proposed, and r²SCAN+rVV10, optB88-vdW and RPBE are single points on those structures. optB88-vdW is close kin to rev-vdW-DF2, so their agreement shows little, and RPBE has no dispersion, so it binds large fragments too weakly. A star marks what is adsorbed. Each fragment is alone in its cell on a clean face, where a film that grows is crowded and rough. Energies are electronic, with no zero-point energy unless they say so. The slab is Mo28Si56, with its lowest 42 atoms held, in a cell of 1.25 nm² by 25 Å, with a dipole correction. Its k-mesh is 2×2 shifted for structures and 3×3 for energies, which are extrapolated from a Gaussian smearing of 0.2 eV. Each energy had a search for lower electronic states. rev-vdW-DF2's also tested for a magnet, and the other methods have spin only where it found one. Free molecules and solids were relaxed in rev-vdW-DF2 too, in cells and meshes of their own, and each method has one cutoff for them and the slab. Atoms count as bonded within 1.22 times the sum of their covalent radii plus 0.1 Å, and hollows of different stacking aren't told apart. Wavenumbers are with the slab held still, so by the reduced mass the stretch of a bond to one of its atoms is too low, by up to about half where that atom is much the lighter.", "search": "The learned potential PET-MAD relaxed 112 starts, which were made by docking it at random sites. It then tried 64 changes to the lowest. Another learned potential relaxed 144 more starts. DFT relaxed 5 of the proposed structures.", "known_errors": ["Against 9 binding energies of H, O and small molecules on Ru, Rh and Ir, derived from measurements, the mean absolute error was 0.33 eV (29% of the mean size) in rev-vdW-DF2, 0.49 (43%) in r²SCAN+rVV10, 0.33 (29%) in optB88-vdW and 0.29 (25%) in RPBE. In rev-vdW-DF2, all of them were too strong. RPBE's error is mostly that of NH₃ and two alkanes, which it binds too weakly or not at all. In rev-vdW-DF2, 7 differences between them of over 0.2 eV (0.61 on average) were 25% off, and 100% had the right sign. So rev-vdW-DF2 missed our pass mark (0.2 eV and 25%, with differences under 50% off and 85% right in sign). Trends between faces are barely tested. No measured case had a halogen, a precursor or a large ligand, or was on Mo or a compound.", "A random 75 early fragments were searched again, about three times as hard and from another seed. In rev-vdW-DF2 that found a state over 0.1 eV lower (3% of a mean formation energy) in 6 of them, by at most 0.8 eV. The larger ones among them had had about 50 to 65 starts on PET-MAD, where later ones have 112."], "first_starts_that_became_something_else_on_PET-MAD": {"SiCH3* + Br*": 32}, "formation_energy_eV": {"reaction": "CH4(g) + SiH4(g) + HBr(g) → SiBrCH3* + 3 H2(g)", "rev-vdW-DF2": -1.63, "r²SCAN+rVV10": -1.56, "optB88-vdW": -1.59, "RPBE": -0.62, "range": "1.01 eV, 75% of their mean size (0.07 eV without RPBE)", "signs": "agree"}, "in_rev-vdW-DF2": {"bonded": "Si to 1 Mo and 1 Si; Br to 1 Mo", "bonds_to_the_slab_Å": {"Si5–Si(s)": [2.33], "Si5–Mo(s)": [2.51], "Br6–Mo(s)": [2.79]}, "own_bonds_Å": {"C1–H2": 1.1, "C1–H3": 1.1, "C1–H4": 1.1, "C1–Si5": 1.89, "Si5–Br6": 2.52}, "bader_charge_e": -0.25, "bader_charges_e": {"C1": -0.7, "H2": 0.03, "H3": 0.03, "H4": 0.03, "Si5": 0.92, "Br6": -0.55}, "work_function_eV": {"clean": 4.45, "with_it": 4.37}, "d_band_centre_of_the_bonded_atoms_when_clean_eV": -0.11, "largest_move_of_a_slab_atom_Å": 0.22, "wavenumbers_cm-1": "49 65 80 103 117 165 172 209 272 666 724 754 1208 1386 1393 2933 3012 3033", "structure_Å": "C1 0.00 0.00 3.48; H2 0.70 0.15 4.32; H3 -0.52 0.95 3.29; H4 -0.73 -0.78 3.76; Si5 0.98 -0.47 1.93; Br6 1.44 -2.86 2.59; Si(s) -0.03 -1.28 -0.01; Mo(s) 1.87 0.82 -0.03; Mo(s) 1.02 -3.67 -0.05"}, "doubts": ["Some of these results are doubtful; see the notes after them."], "notes_on_the_results": {"doubts": ["In DFT 3 of its 5 starts didn't stay whole, and the lowest of those became SiCH3* + Br*, so this minimum may be a high and short-lived one, whose energy is no guide to how strongly the face binds it."]}, "run_times": ["a search for a fragment's poses with the learned potential PET-MAD (90 atoms): 348 s on 16 vCPUs (Intel Xeon).", "relaxations with a learned potential, and not DFT (90 atoms): 19 s on one shared H100.", "rev-vdW-DF2 relaxation of a slab, 6 runs (84 to 90 atoms): 23 to 307 s each on 16 vCPUs (AMD EPYC, Intel Xeon).", "rev-vdW-DF2 single point on a slab, with a search for lower electronic states, 3 runs (84 to 90 atoms): 23 to 1,063 s each on 16 vCPUs (AMD EPYC, Intel Xeon).", "r²SCAN+rVV10 single point on a slab, with a search for lower electronic states, 2 runs (84 to 90 atoms): 89 to 132 s each on 16 vCPUs (AMD EPYC).", "optB88-vdW single point on a slab, with a search for lower electronic states, 2 runs (84 to 90 atoms): 34 to 86 s each on 16 vCPUs (AMD EPYC, Intel Xeon).", "RPBE single point on a slab, with a search for lower electronic states, 2 runs (84 to 90 atoms): 37 s each on 16 vCPUs (AMD EPYC).", "rev-vdW-DF2 force constants of an adsorbate by finite differences in the DFT code (90 atoms): 1,321 s on 16 vCPUs (Intel Xeon)."]}